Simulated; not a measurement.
{"formula": "BaWN3", "space_group": "P1", "property": "spin–orbit splittings at the band edges", "method": {"name": "r²SCAN with spin–orbit coupling", "program": "dft", "known_error": "In our tests on 11 semiconductors with no atom heavier than tellurium, r²SCAN's split-off energies were typically 5% under the measured ones (in Carrier and Wei, arXiv:cond-mat/0403409), while its gaps are usually too narrow, and its spin splittings have had only one test against measurement (Sakano et al., arXiv:1205.3005)."}, "notes": ["The bands, and so the gap, were made self-consistent with spin–orbit coupling, with no atom moved.", "Coordinates of k are in the reciprocal axes of the conventional cell.", "The remaining notes are on the crystal's structure and ground state.", "The gap in r²SCAN is typically 20 to 30% too narrow, by our tests."], "caution": "The crystal's structure or ground state is in some doubt; see the notes after the results.", "values": {"r²SCAN_gap_without_the_coupling_eV": 1.14, "r²SCAN_gap_with_the_coupling_eV": 1.1, "valence_top_at": "near k = (0.43, 0.53, −0.45)", "conduction_bottom_at": "near k = (0, −0.18, 0.02)", "valence_spin_splitting_meV": 8, "valence_spin_splitting_coefficient_α_eV_Å": 0.15, "conduction_spin_splitting_meV": 110, "conduction_spin_splitting_coefficient_α_eV_Å": 0.53}, "structure": {"cell": {"a": 3.722, "b": 6.61, "c": 6.881, "alpha": 111.93, "beta": 95.76, "gamma": 91.08}, "sites": [["Ba", "1a", 0, 0, 0], ["Ba", "1a", 0.0499, 0.5378, 0.4755], ["W", "1a", 0.4686, 0.5105, 0.9917], ["W", "1a", 0.5409, 0.0359, 0.4859], ["N", "1a", 0.0641, 0.0992, 0.4343], ["N", "1a", 0.505, 0.3424, 0.1423], ["N", "1a", 0.5158, 0.8004, 0.1824], ["N", "1a", 0.5461, 0.8783, 0.6452], ["N", "1a", 0.6443, 0.3697, 0.6987], ["N", "1a", 0.942, 0.4842, 0.8613]], "relaxed_in": "r²SCAN", "starting_structure": "a calculated one from the Alexandria database"}, "ground_state": {"method": "r²SCAN", "program": "dft", "energy_above_hull_meV_per_atom": 45, "magnetic_order": "none"}, "notes_on_the_results": {"notes": ["Without the coupling, neither edge is a threefold level that lies clear of the other bands, so no split-off energy is given.", "Spins at the valence edge: the band's two branches lie 7.7 meV apart. The edge lies 0.128 Å⁻¹ from the zone-boundary point k = (0.5, 0.5, −0.5), where time reversal makes them meet, and 2.9 meV higher than the band there. Near that point they part by 2αk, with a linear coefficient α of 0.15 eV Å roughly along [3 2 2] and next to nothing across it. The edge was found in a direction in which α is under 0.05 eV Å. The spins keep mostly to one axis, roughly along [3 1 −2]. Their component along it makes up 100% of their squared length, with each direction of k weighted by its splitting squared. Rashba's pattern makes up 44% of the spins' squared length, with the same weights.", "Spins at the conduction edge: the band's two branches lie 111 meV apart. The edge lies 0.173 Å⁻¹ from Γ, where time reversal makes them meet, and 41 meV lower than the band there. Near Γ they part by 2αk, with a linear coefficient α of 0.53 eV Å roughly along [2 3 3], 0.15 roughly along [3 −1 0], and next to nothing at right angles to both. The edge's offset is partly in a direction with less splitting, and parts the levels only as 0.124 Å⁻¹ would at the largest α. The spins keep mostly to one axis, roughly along [1 −1 3]. Their component along it makes up 92% of their squared length, with each direction of k weighted by its splitting squared. Rashba's pattern makes up 44% of the spins' squared length, with the same weights.", "The remaining notes are on the crystal's structure and ground state.", "Another structure of this formula, one from the Materials Project in space group P2_1/c, lies 8 meV per atom below the crystal."]}, "run_times": {"this_property": ["r²SCAN+SOC single point with band energies (10 atoms, 54 k-points, with a search for the band edges over many further k-points): 25 s on 16 vCPUs (AMD EPYC)."]}}